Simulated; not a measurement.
{"formula": "Ca2PdH6", "space_group": "I4/mmm", "property": "band gap", "method": {"name": "HSE06, without phonons or spin–orbit coupling", "program": "dft", "known_error": "In our tests HSE06 closed several narrow gaps, of up to 0.3 eV, and an optical one of 0.75 eV. A zero can also be false where the real crystal has a lower symmetry."}, "structure": {"cell": {"a": 3.672, "c": 13.272}, "sites": [["Ca", "4e", 0, 0, 0.3486], ["Pd", "2a", 0, 0, 0], ["H", "4c", 0, 0.5, 0], ["H", "4d", 0, 0.5, 0.25], ["H", "4e", 0, 0, 0.1255]], "relaxed_in": "r²SCAN", "starting_structure": "a calculated one, made by putting other elements into a structure from the Materials Project or the Crystallography Open Database and relaxing it with the learned potential PET-OMat"}, "values": {"band_gap_eV": 0.0}, "ground_state": {"method": "r²SCAN", "program": "dft", "energy_above_hull_meV_per_atom": 0, "band_gap_eV": 0.0, "magnetic_order": "none"}, "run_times": {"this_property": ["HSE06 single point with band energies (9 atoms, 243 k-points, bands at 5 k-points): 11 s on 16 vCPUs (AMD EPYC).", "HSE06 single point (9 atoms, 243 k-points): 9 s on 16 vCPUs (AMD EPYC).", "Together these used 5.3 vCPU-minutes."]}}